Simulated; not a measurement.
{"material": "P4₂/mnm IrO₂(100) on I4₁/amd Sn(100)", "family": "joints between two conductors", "design": {"substrate": "Sn", "film": "IrO2", "fit": 1}, "method": "One abrupt interface between two stoichiometric slabs in vacuum, at 0 K, with the film strained to the substrate. Indices are on the axes of each space group's standard setting. Each crystal was relaxed beforehand in r²SCAN+rVV10 in VASP. The learned potential PET-MAD ranked its faces and endings, and with D3 chose the arrangement, and but for magnetic metals and some other magnets set the film's thinning and inner displacements and each slab's far face, which DFT holds as they are. r²SCAN+rVV10 in our DFT code (PAW, 480 eV, dipole correction) relaxed up to 6 Å on each side of the interface, and the same atoms of each slab alone, for up to three pairs of endings. The values are those of the pair with the highest work of separation less the cost of its two cuts, which is the potential's less what the bare slabs gain in DFT.", "check_against_measurements": {"summary": "The works were compared with published values for 30 pairs. The 6 pairs of solid elements, whose values rest on estimated surface energies, were 0.27 J/m² off (root mean square), but the 24 of a metal on a carbide, nitride or boride, mostly measured as liquid drops and then raised by 28% (the median by which the solid metals' calculated surface energies exceed their liquids' measured surface tensions), were 1.3 J/m² too high on average, and their differences hardly beat predicting none (1.15 against 1.26 J/m²). The work functions of 41 faces, nearly all of elements, were 0.31 eV off, and 0.11 eV too low on average. Works between other compounds, and the distance, are unchecked. About a fifth of the library was added after this comparison: most of its magnets, ordered alloys and semimetals, every crystal of over 24 atoms, and those with Pr, Nd or a noble gas.", "properties": {"work of separation": {"bar": "missed, with an error in a change of 1.18 J/m², against a bar of 0.45 and 1.44 for predicting no change", "least_change_taken_as_resolved": "1.45 J/m²"}, "contact potential": {"bar": "missed, with an error in a change of 0.41 eV, against a bar of 0.30 and 0.82 for predicting no change", "least_change_taken_as_resolved": "0.45 eV"}}}, "warnings": ["Nothing tests how far the two crystals would react in time, or whether this interface could be grown. Other faces, endings or oxygen contents can give very different values."], "caution": "Some of these results are doubtful; see the notes after them.", "substrate": {"formula": "Sn", "space_group": "I4_1/amd", "lattice_lengths_A": [5.836, 5.836, 3.185], "face": "(100)", "cells_in_the_ending": 1, "outer_planes_before_relaxing": "Sn₂, Sn₂ at 2.9 Å", "bare_work_function_eV": 4.09}, "film": {"formula": "IrO2", "space_group": "P4_2/mnm", "lattice_lengths_A": [4.47, 4.47, 3.159], "face": "(100)", "cells_in_the_ending": 1, "outer_planes_before_relaxing": "O, Ir at 0.9 Å, O at 1.7 Å, O at 2.2 Å", "on_the_relaxed_bare_face": "each element's outermost atom lies at a depth of 0.0 Å for O and 0.9 Å for Ir", "note": "The lattice lengths are the unstrained crystal's, and the bare levels the strained film's.", "bare_work_function_eV": 6.17}, "fit": "4 cells of IrO₂(100) on 3 of Sn(100), with [001] along [001], in 55.8 Å² and 96 atoms; the film is strained by +0.8% and −2.1% in the plane and +1.3% along its normal", "values": {"work_of_separation_J_per_m2": 2.28, "shortest_distance_across_A": 2.07, "contact_potential_eV": 2.08}, "standard_errors": {}, "definitions": {"work_of_separation_J_per_m2": "The energy to part the interface into two relaxed slabs, with the film still strained.", "shortest_distance_across_A": "The shortest distance between an atom of the substrate and one of the film.", "contact_potential_eV": "The film's work function less the substrate's, on the bare faces that join."}, "search": ["the learned potential PET-MAD, with D3's dispersion, relaxed 32 placings, and has a work of separation of 1.98 J/m² for this one", "Sn ends, before relaxing and in one cell of its face, in Sn₂, Sn₂ at 2.9 Å", "IrO₂ ends, before relaxing and in one cell of its face, in O, Ir at 0.9 Å, O at 1.7 Å, O at 2.2 Å"], "other_endings": [], "bonding": "shortest distance across 2.07 Å (O–Sn, the film's atom first); contacts within 1.17 times their covalent radii and 0.7 Å of both atoms' shortest: O–Sn 9.0 per nm² at 2.07–2.32 Å, Ir–Sn 9.0 per nm² at 2.59–2.74 Å", "structure": {"cell_A": [[3.185, 0.0, 0.0], [0.0, 17.509, 0.0], [0.0, 0.0, 38.4]], "symbols": "Sn Sn Sn Sn Sn Sn Sn Sn Sn Sn Sn Sn Sn Sn Sn Sn Sn Sn Sn Sn Sn Sn Sn Sn O Ir O O Ir O O Ir O O Ir O O Ir O O Ir O O Ir O O Ir O O Ir O O Ir O O Ir O O Ir O O Ir O O Ir O O Ir O O Ir O O Ir O O Ir O O Ir O O Ir O O Ir O O Ir O O Ir O O Ir O", "substrate_atoms": 24, "positions_from_the_learned_potential_A": [[2.75, 2.92, 7.44], [2.75, 0.0, 7.48], [0.95, 17.51, 10.2], [1.42, 2.92, 10.18], [1.88, 2.92, 13.68], [0.0, 0.07, 13.34], [0.14, 16.72, 16.14], [1.76, 2.79, 16.76], [2.75, 8.76, 7.44], [2.75, 5.84, 7.48], [0.95, 5.84, 10.2], [1.42, 8.75, 10.18], [2.96, 8.61, 12.85], [0.01, 5.79, 13.93], [0.03, 6.66, 16.78], [1.62, 9.19, 15.6], [2.75, 14.6, 7.44], [2.75, 11.68, 7.48], [0.95, 11.67, 10.2], [1.42, 14.59, 10.18], [2.72, 14.62, 12.86], [3.15, 11.64, 13.13], [0.11, 11.66, 16.35], [1.66, 14.22, 15.71], [0.14, 7.13, 30.96], [1.73, 6.56, 29.99], [0.14, 5.63, 29.16], [1.74, 7.8, 28.53], [0.14, 8.7, 27.72], [1.74, 5.21, 26.88], [0.14, 7.4, 26.27], [1.74, 6.52, 25.44], [0.14, 5.63, 24.62], [1.74, 7.82, 23.98], [0.14, 8.7, 23.16], [1.74, 5.2, 22.37], [0.14, 7.37, 21.74], [1.73, 6.48, 20.91], [0.14, 5.6, 20.08], [1.72, 7.73, 19.45], [0.13, 8.53, 18.58], [1.75, 5.14, 17.52], [0.14, 2.75, 30.96], [1.73, 2.18, 29.99], [0.14, 1.25, 29.16], [1.74, 3.43, 28.53], [0.14, 4.33, 27.72], [1.74, 0.83, 26.88], [0.14, 3.02, 26.27], [1.74, 2.14, 25.44], [0.14, 1.26, 24.62], [1.74, 3.44, 23.98], [0.14, 4.33, 23.18], [1.74, 0.84, 22.38], [0.15, 3.04, 21.74], [1.74, 2.14, 20.94], [0.15, 1.23, 20.18], [1.75, 3.43, 19.45], [0.16, 4.18, 18.5], [1.74, 1.02, 17.84], [0.14, 15.88, 30.96], [1.73, 15.31, 29.99], [0.14, 14.38, 29.16], [1.74, 16.56, 28.53], [0.14, 17.46, 27.72], [1.74, 13.96, 26.88], [0.14, 16.15, 26.27], [1.74, 15.27, 25.44], [0.14, 14.39, 24.62], [1.74, 16.57, 23.98], [0.15, 17.46, 23.17], [1.74, 13.98, 22.32], [0.14, 16.18, 21.69], [1.74, 15.3, 20.85], [0.14, 14.4, 20.07], [1.74, 16.56, 19.33], [0.15, 0.01, 18.57], [1.73, 14.0, 17.8], [0.14, 11.5, 30.96], [1.73, 10.94, 29.99], [0.14, 10.0, 29.16], [1.74, 12.18, 28.53], [0.14, 13.08, 27.72], [1.74, 9.59, 26.88], [0.14, 11.77, 26.27], [1.74, 10.9, 25.44], [0.14, 10.01, 24.62], [1.74, 12.2, 23.98], [0.14, 13.09, 23.15], [1.74, 9.58, 22.33], [0.14, 11.77, 21.7], [1.73, 10.88, 20.86], [0.14, 10.0, 20.04], [1.73, 12.14, 19.38], [0.14, 13.02, 18.56], [1.72, 9.43, 17.71]], "relaxed_positions_A": [[2.75, 2.92, 7.44], [2.75, 0.0, 7.48], [0.95, 17.51, 10.2], [1.42, 2.92, 10.18], [1.92, 2.87, 13.65], [0.03, 0.06, 13.3], [0.14, 16.72, 16.07], [1.76, 2.8, 16.76], [2.75, 8.76, 7.44], [2.75, 5.84, 7.48], [0.95, 5.84, 10.2], [1.42, 8.75, 10.18], [2.84, 8.68, 12.86], [0.02, 5.82, 13.78], [0.11, 6.64, 16.67], [1.65, 9.18, 15.67], [2.75, 14.6, 7.44], [2.75, 11.68, 7.48], [0.95, 11.67, 10.2], [1.42, 14.59, 10.18], [2.58, 14.65, 12.89], [3.2, 11.67, 13.17], [0.15, 11.69, 16.23], [1.67, 14.27, 15.72], [0.15, 7.12, 30.89], [1.74, 6.55, 29.91], [0.15, 5.62, 29.09], [1.75, 7.8, 28.46], [0.16, 8.7, 27.65], [1.75, 5.2, 26.81], [0.16, 7.39, 26.2], [1.75, 6.51, 25.36], [0.16, 5.63, 24.55], [1.75, 7.81, 23.91], [0.16, 8.69, 23.09], [1.75, 5.18, 22.28], [0.16, 7.34, 21.67], [1.75, 6.46, 20.83], [0.16, 5.6, 19.99], [1.75, 7.71, 19.4], [0.16, 8.53, 18.55], [1.74, 5.23, 17.51], [0.15, 2.74, 30.89], [1.74, 2.17, 29.91], [0.15, 1.24, 29.09], [1.75, 3.42, 28.46], [0.16, 4.32, 27.65], [1.75, 0.82, 26.81], [0.16, 3.01, 26.2], [1.75, 2.14, 25.36], [0.16, 1.25, 24.55], [1.75, 3.44, 23.91], [0.16, 4.32, 23.11], [1.75, 0.81, 22.29], [0.16, 3.0, 21.7], [1.75, 2.14, 20.88], [0.16, 1.26, 20.11], [1.75, 3.48, 19.46], [0.16, 4.2, 18.48], [1.75, 1.06, 17.87], [0.15, 15.87, 30.89], [1.74, 15.31, 29.91], [0.15, 14.38, 29.09], [1.75, 16.55, 28.46], [0.16, 17.45, 27.65], [1.75, 13.96, 26.81], [0.16, 16.15, 26.2], [1.75, 15.27, 25.36], [0.16, 14.38, 24.55], [1.75, 16.57, 23.91], [0.16, 17.44, 23.1], [1.75, 13.96, 22.24], [0.16, 16.15, 21.63], [1.75, 15.28, 20.79], [0.16, 14.39, 20.01], [1.75, 16.55, 19.3], [0.16, -0.01, 18.54], [1.76, 14.0, 17.8], [0.15, 11.5, 30.89], [1.74, 10.93, 29.91], [0.15, 10.0, 29.09], [1.75, 12.17, 28.46], [0.16, 13.08, 27.65], [1.75, 9.58, 26.81], [0.16, 11.77, 26.2], [1.75, 10.89, 25.36], [0.16, 10.0, 24.55], [1.75, 12.19, 23.91], [0.16, 13.08, 23.08], [1.75, 9.55, 22.26], [0.16, 11.74, 21.64], [1.75, 10.86, 20.81], [0.16, 9.98, 20.0], [1.76, 12.1, 19.34], [0.17, 12.99, 18.54], [1.76, 9.5, 17.76]], "largest_force_eV_per_A": 0.038}, "notes_on_the_results": {"warnings": ["The joined cell has rearranged, moving an atom of Sn in Sn by 1.2 Å, and another search could end elsewhere.", "In the joined cell, through much of the slab of Sn, some distances between neighbours have changed by about 0.4 Å beyond any strain, so it may no longer have the structure that is named."]}, "run_times": ["structure search with the learned potential PET-MAD and D3 (96 atoms): 232 s on 16 vCPUs (AMD EPYC).", "r²SCAN+rVV10 relaxation of a slab in our DFT code, 3 runs (24 to 96 atoms): 53 to 539 s each on 16 vCPUs (Intel Xeon).", "r²SCAN+rVV10 single point of a slab in our DFT code, 3 runs (24 to 96 atoms): 30 to 141 s each on 16 vCPUs (Intel Xeon)."]}